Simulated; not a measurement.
{"formula": "CoPd2Al2", "space_group": "Cmmm", "property": "plasma frequency and Fermi velocity", "method": {"name": "r²SCAN", "program": "The DFT code and BoltzTraP2 26.3.1", "known_error": "In our tests on 28 metals, its plasma frequencies missed the measured ones by 13% in the median and were mostly too high, most of all in the magnets Fe and FeSn, at 1.7 and 2.6 times the measured."}, "notes": ["BoltzTraP2 interpolated the bands from 1855 irreducible k-points. The sums over the Fermi surface are at 300 K, without spin–orbit coupling. The plasma frequency is Drude's, unscreened. All electrons are taken to have one mean free path λ, which isn't calculated. Correlations that make electrons heavier are left out.", "These are the figures of the magnetic order that is given, and can change much with that order.", "The remaining notes are on the crystal's structure and ground state.", "r²SCAN puts the magnetic metals Cr, Fe and Co too low in energy beside many of their compounds, so one that has been made can seem unstable, most of all where that element is among its competing phases.", "r²SCAN can give a metal moments that are too large, or that the real one lacks, and can choose the wrong order."], "structure": {"cell": {"a": 2.888, "b": 16.483, "c": 2.853}, "sites": [["Co", "2a", 0, 0, 0], ["Pd", "4i", 0, 0.178, 0], ["Al", "4j", 0, 0.4145, 0.5]], "relaxed_in": "r²SCAN", "starting_structure": "a calculated one from the Alexandria database"}, "values": {"plasma_frequency_eV": 4.59, "rms_fermi_velocity_1e5_m_per_s": 6.6, "resistivity_times_mean_free_path_1e-16_ohm_m2": 16.6, "lowest_plasma_frequency_eV": 3.2, "highest_plasma_frequency_eV": 5.59, "resistivity_times_mean_free_path_along_best_axis_1e-16_ohm_m2": 10.6, "resistivity_times_mean_free_path_along_worst_axis_1e-16_ohm_m2": 31.8}, "ground_state": {"method": "r²SCAN", "program": "dft", "energy_above_hull_meV_per_atom": 115, "magnetic_order": "antiferromagnetic"}, "notes_on_the_results": {"notes": ["The plasma frequency is 5.59 eV along a, 4.66 along c and 3.20 along b, with a root mean square of 4.59. On their own k-mesh, these sums have 0.25 states per eV and atom at the Fermi level.", "The resistivity times λ is 10.6 × 10⁻¹⁶ Ω m² along a, 18.0 along c and 31.8 along b, with a harmonic mean of 16.6."]}, "run_times": {"this_property": ["r²SCAN single point with band energies, 11 runs (10 atoms, 800 k-points, spin-polarised): from 14 s to 77 s (both of those: bands at 320 k-points) on 16 vCPUs, summing to 6.6 min.", "BoltzTraP2, band interpolation and Boltzmann transport, 4 runs (10 atoms, 12 bands): from 12 s (100 irreducible k-points) to 33 s (1,855 irreducible k-points) on 4 vCPUs (AMD EPYC), summing to 78 s.", "Together these used 1.8 vCPU-hours."]}}